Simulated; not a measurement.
{"formula": "Si3N4", "space_group": "P6_3/m", "property": "point defect", "of": {"defect": "C on Si's site"}, "method": {"name": "r²SCAN supercell at one k-point, searched from several starting structures in PBEsol, corrected for its size, and set against HSE06's band edges, with the energies of the states that are stable or nearly so from a larger supercell of 168 atoms", "program": "VASP 6.6.1, with our DFT code for the band edges and the permittivity, and pydefect 0.10.1 for the correction", "known_error": "This sort of defect wasn't checked systematically, but donors' levels deeper than 0.1 eV were 0.4 eV from measured ones on average, and anion vacancies' 0.6 eV, and localised holes were up to 0.8 eV too deep; formation energies were 0.5 eV off for Schottky and Frenkel pairs, nearly all in halides, and a like calculation of neutral oxygen vacancies was 0.8 eV off; those tests had no larger supercell."}, "notes": ["N₂ is taken as no richer than at 1000 K and 1 bar, and all else is at 0 K.", "The remaining notes are on the crystal's structure and ground state.", "The gap in r²SCAN is typically 20 to 30% too narrow, by our tests."], "caution": "Some of these results are doubtful; see the notes after them.", "values": {"host_band_gap_eV": 5.77, "stable_charges": [1, 0, -1, -2], "transition_levels": [{"charges": "+1/0", "above_valence_band_eV": 0.4, "below_conduction_band_eV": 5.37, "kind": "hole localised at the defect"}, {"charges": "0/-1", "above_valence_band_eV": 4.22, "below_conduction_band_eV": 1.55}, {"charges": "-1/-2", "above_valence_band_eV": 4.36, "below_conduction_band_eV": 1.41}], "formation_energy_with_fermi_level_at_valence_band_top_eV": {"+1": 3.94, "0": 4.34, "-1": 8.56, "-2": 12.93}, "formation_energy_with_fermi_level_in_mid_gap_eV": 4.34, "growth_for_these_energies": {"favours_the_defect": "most", "chemical_potentials_from_elements_at_0_K_eV": {"C": 0.0, "Si": -1.62}, "in_equilibrium_with": ["elemental C", "N₂ gas at 1000 K and 1 bar"]}, "unpaired_electrons": {"+1": 1, "0": 0, "-1": 1, "-2": 0}, "capture_of_a_carrier": {"charge_before": -1, "captures": "hole", "zero_phonon_line_eV": 4.22, "relaxation_energy_eV": 1.43, "mean_phonon_energy_meV": 66, "huang_rhys_factor": 21.6, "classical_barrier_to_nonradiative_capture_eV": 1.36, "emission_peak_if_radiative_eV": 2.79, "emission_width_at_300_K_eV": 0.78}}, "structure": {"cell": {"a": 7.606, "c": 2.906}, "sites": [["Si", "6h", 0.1755, 0.4061, 0.25], ["N", "2c", "1/3", "2/3", 0.25], ["N", "6h", 0.3303, 0.2991, 0.25]], "relaxed_in": "r²SCAN", "starting_structure": "a measured one from the Crystallography Open Database"}, "ground_state": {"method": "r²SCAN", "program": "our DFT code", "energy_above_hull_meV_per_atom": 0, "magnetic_order": "none"}, "notes_on_the_results": {"notes": ["Charges from +2 to −2 were calculated, in a supercell of 84 atoms whose images lie 9.6 Å apart. There, at one mean-value k-point, away from Γ, VASP relaxed 28 defect structures with PBEsol, and then, with r²SCAN, the best at each charge that the defect held. A relaxation stops, often at its first step in the second functional, once it is predicted to gain under 4 meV more in the first or 8 meV in the second, and that gain is counted. One that runs out of steps may have up to 50 meV left. The size correction (after Kumagai and Oba) uses a static permittivity of 7.7.", "Aligned by the mean electrostatic potential, HSE06's valence-band top lies 0.68 eV below r²SCAN's, and its conduction-band bottom 0.11 eV above r²SCAN's, whose gap is 4.98 eV with the supercell's settings. Unless it is said below, a deep level stays put while those edges move, so its depth changes by that edge's shift.", "With r²SCAN, VASP also relaxed the states that are stable or nearly so in a larger supercell, of 168 atoms whose images lie 13.2 Å apart, and corrected them likewise. That changed their energies by −0.03 eV at +1 with the hole trapped, −0.04 eV at 0, 0.00 eV at −1 and +0.05 eV at −2. The results include those changes, while the structures, the relaxation that follows a capture and any other state's energy are the first cell's. Counting from the valence-band top, the first cell alone gave (+1/0) at 0.40 eV; (0/−1) at 4.19 eV; (−1/−2) at 4.31 eV.", "At the level (+1/0) the hole is localised on a single N (one with 1 C and 2 Si neighbours). Its energy is taken from the orbital that it empties, in the distorted cell with that orbital filled, since r²SCAN would spread it out, and moves with the valence-band top from r²SCAN to HSE06.", "At a charge of 0, it has 4 N at 1.53 Å, where Si had 4 N at 1.73 Å. At a charge of −1, with one unpaired electron and 71% of the atoms' spin on one C, it has 3 N at 1.45 Å, where Si had 4 N at 1.73 Å (of which 1 N is now 2.40 Å away), and lies 0.5 Å off the site. At a charge of −2, it has 3 N at 1.51 Å, where Si had 4 N at 1.73 Å (of which 1 N is now 2.82 Å away), and lies 0.9 Å off the site. At a charge of +1 the defect has the localised hole. 61% of its orbital is on one N, with 20% in all on two more N nearby. The first N's bond to C, of 1.52 Å, lengthens by 0.10 Å, and its 2 bonds to Si, of 1.77 Å, lengthen by 0.09 Å.", "At a charge of −1 the defect can capture a hole from the valence-band top, which frees 4.22 eV. The atoms then move, by 2.9 amu^½ Å in mass-weighted distance, and give 1.43 eV to phonons, so the emission peaks at 2.79 eV. Of that relaxation, 0.24 eV is the correction for the cell's size, mostly for the ions' polarisation beyond it. The motion and its forces are only those within the cell. By the forces that set off that motion, the phonons' mean energy is 66 meV, and so the Huang–Rhys factor is 22. That makes the band 0.72 eV wide at half its height in the cold, and 0.78 eV at 300 K. The two states' parabolas cross 1.4 eV up, which is the classical barrier to capture without light. Any error in HSE06's gap passes into these energies. Stiff modes rule the phonons' mean energy, so the Huang–Rhys factor is a lower bound. The hole is taken from its band's edge, though by this method it first traps itself in this crystal, by 0.16 eV, which would lower the zero-phonon line by as much. In our tests in GaN, this method's emission peaks were 0.15 to 0.9 eV too low.", "By this method a hole also traps itself in the perfect crystal, by 0.16 eV, so no more than the rest of its depth binds it to the defect.", "With the Fermi level at the valence-band top, the formation energy is 5.01 eV at a charge of +2. By these runs that charge is never stable, and in a larger cell the defect may not keep it.", "The charge −1 is stable by only 0.07 eV, which is within this method's error, so it may not be stable at all. An electron that might trap itself beside it wasn't sought. Only the nearest neighbours are listed, so longer bonds may be left out. HSE06 often makes so wide a gap too narrow, by a few tenths of an eV or, in the widest, by over 2 eV, so levels may lie further from one edge or both than is given, and one just inside the true gap may be missed. The edges' error also passes into the formation energies of charged states, and of those with a shallow or localised carrier.", "The functionals r²SCAN and DD-RSH-CAM agree that this defect can turn positive (a donor level) or negative (an acceptor level), but not on its charges: in r²SCAN it is stable at a charge of +1, 0, −1 and −2; in DD-RSH-CAM at +2, +1, 0, −1 and −2. A level counts here however deep it is, and needn't dope the crystal. The defect has no settled list of charges in HSE06. Of the levels that can be compared, (+1/0) differs most: r²SCAN and DD-RSH-CAM put it 7% and 12% of the way up their gaps, and differ by 5% of the gap. Levels that aren't settled in HSE06 are left out of this comparison, and the functionals may differ more on those. These results aren't independent: each hybrid starts from r²SCAN's structures and spins and tries no other charge, and r²SCAN takes HSE06's band edges.", "Across a series of dopants on Si's site in this crystal, r²SCAN, HSE06 and DD-RSH-CAM mostly agree on the trend of the levels that all three give as values. Among 17 dopants, 121 pairs of those levels have the same charges and lie at least 5% of the gap apart in some functional, and all three put 120 of these pairs in the same order. That leaves out any level that one of them doesn't settle, on which they may agree less. On whether a dopant can turn positive, negative, both or neither anywhere in the gap, they agree for 11 of the 12 whose stable charges all three give."]}, "run_times": {"this_property": ["Our DFT code, r²SCAN single point (14 atoms, 72 k-points): 5 s on 4 vCPUs (AMD EPYC).", "Our DFT code, HSE06 single point with band energies (14 atoms, 63 k-points, bands at 6 k-points): 34 s on 16 vCPUs (AMD EPYC).", "Our DFT code, r²SCAN single point with band energies (14 atoms, 160 k-points, bands at 4 k-points): 6 s on 4 vCPUs (AMD EPYC).", "Our DFT code, r²SCAN DFPT Γ-point phonons, permittivity and Born charges with their ground state (14 atoms, 72 k-points, further k-points of its own for the field's response): 18 s on 16 vCPUs (AMD EPYC).", "pydefect, finite-size charge corrections, 34 runs: 2 to 6 s each on 4 vCPUs (AMD EPYC), summing to 1.8 min.", "Its runs, timed or not, include those on the perfect crystal, and any on an element, but not those behind its hull of competing phases."]}}